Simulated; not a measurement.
{"formula": "CaTi(PO4)2", "space_group": "C2/m", "property": "large polarons", "method": {"name": "r²SCAN, by Fröhlich's model and Feynman's solution of it, from the band masses, the Born charges and the vibrations at Γ", "program": "dft", "known_error": "In our tests on six simple semiconductors and halides, the electrons' coupling lay within 20% of the value that follows from measurements in five (listed by Devreese, arXiv:cond-mat/0004497) and was half of it in CuCl (whose measured phonon we took from memory), and holes, edges of d or f bands and compounds of Pb, Bi or Po weren't tested."}, "notes": ["Masses are in electron masses, at the polar phonons' energy from each band edge, and α is the Fröhlich coupling. The model leaves out short-range forces, which can trap a carrier whatever its α.", "Here k is in the reciprocal vectors of the cell that is given.", "The remaining notes are on the crystal's structure and ground state.", "The gap in r²SCAN is typically 20 to 30% too narrow, by our tests."], "caution": "Some of these results are doubtful; see the notes after them.", "structure": {"cell": {"a": 7.987, "b": 5.233, "c": 6.999, "beta": 91.61}, "sites": [["Ca", "2a", 0, 0, 0], ["Ti", "2c", 0, 0, 0.5], ["P", "4i", 0.3604, 0, 0.7278], ["O", "4i", 0.2309, 0, 0.5612], ["O", "4i", 0.2866, 0, 0.9223], ["O", "8j", 0.0287, 0.2578, 0.2961]], "relaxed_in": "r²SCAN", "starting_structure": "a calculated one, made by putting other elements into a structure from the Materials Project or the Crystallography Open Database and relaxing it with the learned potential PET-OMat"}, "values": {"electron_frohlich_coupling": null, "electron_polaron_binding_meV": null, "electron_polaron_mass_m_e": null, "hole_frohlich_coupling": null, "hole_polaron_binding_meV": null, "hole_polaron_mass_m_e": null, "mean_longitudinal_polar_phonon_meV": null}, "ground_state": {"method": "r²SCAN", "program": "dft", "energy_above_hull_meV_per_atom": 9, "magnetic_order": "none"}, "notes_on_the_results": {"notes": ["A polar vibration is so soft that the coupling depends on small errors in the forces. The lowest polar one lies at 16 cm⁻¹, and its kinetic energy is 50% Ca and 48% O. Adding (2.5 meV)² to the square of each vibration's energy changes the coupling by more than our limit of 8%.", "ε∞ is 3.44 and ε₀ is too large to be sure of, and 1/ε∞ − 1/ε₀, as a mean over directions, is 0.266. The longitudinal polar modes that screen most lie between 6 and 146 meV. One mean stands for them only roughly. Of all this, only ε∞ counts as a value.", "Electrons, at the zone-boundary point k = (1, 0, 0): the conductivity mass is 2.6, and α uses ⟨√m⟩² = 3.9. Summed over the polar modes, α is 10.88, and with a mean phonon of 43 meV the length √(ħ/2mω) is 4.7 Å. The polaron is bound by 669 meV, and its mass is 2600. With the band's anisotropy, the coupling is taken to add to the polaron's mass as α = 15.77 would in a round band. By direction and band, the masses run from about 1.2 to 14 or more, so one mass stands for them only roughly. The polaron's binding and mass are unsure, since so strongly coupled a carrier may well trap itself and hop, which a large polaron's model doesn't describe. None of these numbers for the electrons counts as a value, since they rest on that soft vibration, and since in r²SCAN another valley at Γ, or a flat stretch of the band, lies within 0.05 eV of their edge, and the model leaves that out.", "Holes, at the zone-boundary point k = (1, 0, 0): the conductivity mass is 3.3, and α uses ⟨√m⟩² = 4.4. Summed over the polar modes, α is 11.49, and with a mean phonon of 43 meV the length √(ħ/2mω) is 4.5 Å. The polaron is bound by 732 meV, and its mass is 2800. With the band's anisotropy, the coupling is taken to add to the polaron's mass as α = 15.20 would in a round band. By direction and band, the masses run from about 2.0 to 34 or more, so one mass stands for them only roughly. The polaron's binding and mass are unsure, since so strongly coupled a carrier may well trap itself and hop, which a large polaron's model doesn't describe. At 0.90 Å⁻¹ from this edge the band is still within 0.03 eV of it, where even the heaviest fitted mass would put it 0.09 eV away. So the band is flatter along that way than the model takes it to be, or has another valley there, and these carriers' values are rough. None of these numbers for the holes counts as a value, since they rest on that soft vibration.", "The lowest vibration at Γ, at 16 cm⁻¹, is too near zero to tell whether the crystal would distort."]}, "run_times": {"this_property": ["r²SCAN DFPT Γ-point phonons, permittivity and Born charges with their ground state (12 atoms, 96 k-points, further k-points of its own for the field's response): 32 s on 16 vCPUs (Intel Xeon).", "r²SCAN single point with band energies, 4 runs (12 atoms, 60 k-points): from 6 s (bands at 5 k-points) to 13 s (bands at 105 k-points) on 4 vCPUs (Intel Xeon), summing to 39 s.", "Together these used 11 vCPU-minutes."]}}